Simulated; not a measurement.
{"property": "core-level binding energies and their shifts (XPS)", "surface": "bare C54-TiSi₂(001)", "species": "SiMe3(NHSiMe3) (hexamethyldisilazane), adsorbed whole. 2 of its C are each bonded to 1 Ti of the surface; 1 of its H is bonded to 1 Ti of the surface. Within the slab 5 Si–Si and 2 Si–Ti bonds opened and 1 Si–Ti and 3 Si–Si bonds formed.", "structure_from": "r²SCAN+rVV10 in our DFT code relaxed it, after a search with a learned potential. It's the lowest structure found in which the adsorbate stays whole, and its reactions, which may lead lower, weren't searched for. In that functional it lies at -1.19 eV from the clean slab and the free adsorbate.", "series": ["Core levels after adsorption of trimethylsilyl compounds, Me3SiX, on bare C54-TiSi₂(001), changing the group X", "Core levels after adsorption of SiMe3(NHSiMe3) on bare silicides and aluminides, changing the compound"], "slab": "The slab was cut from the bulk crystal, with 4 atomic layers. The lowest 2 are held at the bulk's places. Here its cell has 32 Ti, 66 Si, 6 C, 19 H and N in all, on 1.57 nm², which makes 0.64 of the added species per nm². This four-layer slab takes a slight (2×1) distortion, which is calculated and not a measured one. The clean face is metastable, as a rearranged form of a slab of 96 atoms lies about 1.1 eV lower in r²SCAN+rVV10.", "definition": "A binding energy is the energy that takes one electron out of that atom's core shell, with the other electrons relaxed and the nuclei held, as in the main line of an X-ray photoelectron spectrum (XPS). It counts from the Fermi level. For a shift from a gas, the clean face's work function is added. A shift is this line less the other, so that a positive one is a higher binding energy. Its initial-state part is the change in the depth of the shell's Kohn–Sham level without a hole, and its final-state part is the rest, which is negative where the hole is better screened. Satellites, multiplets and vibrations are left out.", "method": "Plane-wave PAW DFT in VASP 6.6.1, in r²SCAN, RPBE and PBEsol, all on that one structure, with a cutoff of 450 eV, real-space projectors, Gaussian smearing of 0.15 eV, a Γ-centred 3×3 mesh, and the Coulomb kernel cut off across the vacuum. The PAW files are Ti_sv, Si_GW, C, H and N_GW. Each energy is the difference of two self-consistent total energies, with and without the hole (ΔSCF). The hole is spherical and has no spin, and the rest of the core is frozen. The runs have no spin. The electron goes to the Fermi level. Our own classical correction, for a charge and its mirror image with the calculated dipole, takes out the repulsion of the hole's periodic images. Charges are Bader's, from critic2, and count the hole's own. They're only a rough guide to a shift, since a hole makes its atom's basin swell, and the border between two atoms of one element moves easily. So a species' gain of Bader electrons overstates what the hole draws from the slab, most of all where its atom is bonded to the surface. A bond here is a distance within about 0.4 Å of the sum of two covalent radii.", "scale": "The calculation gives only differences, so each functional is made to match one measured line of each element, which no shift depends on: Si 2p3/2 at 107.1 eV in SiH4 gas (our estimate from the 107.3 eV that Ozaki et al., 2016 give for Si 2p, which we take for the doublet's centre); C 1s at 290.84 eV in CH4 gas (as given by Wang and Chong, 2025); N 1s at 405.52 eV in NH3 gas (as given by Jana and Herbert, 2023); Ti 2p3/2 at 453.8 eV from the Fermi level in titanium (as given by the X-Ray Data Booklet).", "known_errors": "Our lab check was on faces of metals, clean and with atoms or small molecules. r²SCAN missed 19 measured shifts of the substrate's own top atoms by 0.07 eV on average, or 20% of their mean size (RPBE by 0.06 eV and PBEsol by 0.06 eV), and by 0.1 at most, and had the right sign in 15 of the 15 of 0.2 eV or more. It missed 34 binding energies by 0.20 eV on average, or 0.05% (RPBE by 0.26 eV and PBEsol by 0.27 eV), and by 0.7 at most. In a change of those from one species or surface to another it missed by 0.29 eV, or 23% of the changes' mean size. That met our own marks. It had no case like this one, with such a species on this sort of substrate, so these values' errors may be larger. The scale of Ti is set in a metallic crystal, and carries over to other materials less well. On such scales r²SCAN's binding energies of gases were off from measurements by -0.1 to +0.1 eV for Sn, -1.2 to -0.3 eV for Ti, -1.1 to -0.3 eV for Cr, +0.3 to +0.4 eV for Fe and +0.2 to +0.9 eV for Co (at most 0.3%), and no other element was tested. A distance between such a line and another element's has that error too, and shifts between like compounds should be surer. On the molecules by which we chose the PAW files, r²SCAN's shifts differed on average from those of all-electron PySCF, whose whole core relaxes, by 0.18 eV for Si (7%; 6 molecules; 0.11 eV in the final-state part alone), 0.05 eV for C (1%; 10 molecules; 0.03 eV in the final-state part alone), 0.04 eV for N (1%; 8 molecules; 0.02 eV in the final-state part alone) and 0.09 eV for Ti (3%; 3 molecules; 0.10 eV in the final-state part alone). In tests on Al, Cu or Ru, a line moved by 0.02 eV on average and 0.07 at most with the holes twice as far apart, at the same coverage (6 holes, in PBEsol); by 0.01 eV on average and 0.02 at most with a finer k-mesh (6 holes, in PBEsol); by 0.04 eV on average and 0.14 at most with a cutoff of 600 eV and exact projectors (6 holes, in r²SCAN). At the top of a tall species the holes' distance moved one by 0.11 eV. No thicker slab of a metal was tested. No shift of a surface species from a free molecule was checked against measurements, and such a one also has the error of the face's vacuum level. The lines are for this coverage, and include the field of the species in the other cells. In three PBEsol tests outside metals, a quarter of the coverage moved a line by 0.14 to 0.37 eV, or 14 to 27% of the species' change to the vacuum level. A line also depends on its structure: bonds 0.02 Å shorter moved one molecule's Hf 4f by 0.22 eV.", "substrate": {"about": "Its own lines are of a hole in a supercell of 108 atoms of the bulk crystal, at the slab's calculated lattice. The scales' crystals have lattices of their own, so even a pure metal's line can differ a little from the one that sets its scale.", "binding_energy_eV": {"Ti 2p3/2": {"r²SCAN": 453.35, "RPBE": 453.39, "PBEsol": 453.36}, "Si 2p3/2": {"r²SCAN": 98.97, "RPBE": 99.08, "PBEsol": 99.16}}, "clean_face's_work_function_eV": {"r²SCAN": 3.76, "RPBE": 3.66, "PBEsol": 3.84}, "work_function_with_the_species_in_r²SCAN_eV": 3.27}, "lines": [{"line": "Si 2p3/2", "atom": "Si1", "which_is": "Si in SiMe3(NHSiMe3), bonded to N and 3 C", "atoms_like_it_with_itself": 2, "bond_lengths_ang": {"N": [1.73], "C": [1.86, 1.86, 1.89]}, "height_over_the_clean_face's_outermost_heavy_atom_ang": 4.3, "doubt": "With a hole in every cell the work function is under 2 eV, so the species probably draws too many electrons. In one such test, putting the holes twice as far apart cut those by 30%, and the line by 0.11 eV.", "binding_energy_eV": {"r²SCAN": 101.7, "RPBE": 101.65, "PBEsol": 101.6}, "shifts": [{"from": "the substrate's own line", "eV": {"r²SCAN": 2.73, "RPBE": 2.57, "PBEsol": 2.44}, "initial-state_part_in_r²SCAN_eV": 0.63, "final-state_part_in_r²SCAN_eV": 2.1}, {"from": "free SiMe3(NHSiMe3)'s Si bonded to N and 3 C", "eV": {"r²SCAN": -0.43, "RPBE": -0.49, "PBEsol": -0.45}, "initial-state_part_in_r²SCAN_eV": 0.94, "final-state_part_in_r²SCAN_eV": -1.37}], "in_r²SCAN": {"bader_charge_without_and_with_the_hole_e": [2.88, 2.19], "species'_gain_of_bader_electrons_with_the_hole": 0.3, "correction_for_the_hole's_images_already_included_eV": -0.17}}, {"line": "C 1s", "atom": "C2", "which_is": "C in SiMe3(NHSiMe3), bonded to 3 H and Si, and to Ti of the surface", "atoms_like_it_with_itself": 2, "bond_lengths_ang": {"H": [1.09, 1.1, 1.1], "Si": [1.89], "surface Ti": [2.55]}, "height_over_the_clean_face's_outermost_heavy_atom_ang": 2.6, "binding_energy_eV": {"r²SCAN": 284.67, "RPBE": 284.64, "PBEsol": 284.63}, "shifts": [{"from": "free SiMe3(NHSiMe3)'s C bonded to 3 H and Si", "eV": {"r²SCAN": -1.16, "RPBE": -1.25, "PBEsol": -1.17}, "initial-state_part_in_r²SCAN_eV": 1.15, "final-state_part_in_r²SCAN_eV": -2.31}], "in_r²SCAN": {"bader_charge_without_and_with_the_hole_e": [-0.84, -1.51], "species'_gain_of_bader_electrons_with_the_hole": 0.33, "range_of_the_like_atoms'_initial-state_shifts_from_this_one_eV": [0.0, 0.12], "correction_for_the_hole's_images_already_included_eV": -0.04}}, {"line": "N 1s", "atom": "N3", "which_is": "N in SiMe3(NHSiMe3), bonded to H and 2 Si", "atoms_like_it_with_itself": 1, "bond_lengths_ang": {"H": [1.02], "Si": [1.73, 1.73]}, "height_over_the_clean_face's_outermost_heavy_atom_ang": 4.2, "doubt": "With a hole in every cell the work function is under 2 eV, so the species probably draws too many electrons. In one such test, putting the holes twice as far apart cut those by 30%, and the line by 0.11 eV.", "binding_energy_eV": {"r²SCAN": 398.8, "RPBE": 398.76, "PBEsol": 398.78}, "shifts": [{"from": "free SiMe3(NHSiMe3)'s N bonded to H and 2 Si", "eV": {"r²SCAN": -0.55, "RPBE": -0.6, "PBEsol": -0.57}, "initial-state_part_in_r²SCAN_eV": 0.85, "final-state_part_in_r²SCAN_eV": -1.4}], "in_r²SCAN": {"bader_charge_without_and_with_the_hole_e": [-1.97, -1.59], "species'_gain_of_bader_electrons_with_the_hole": 0.34, "correction_for_the_hole's_images_already_included_eV": -0.13}}, {"line": "C 1s", "atom": "C4", "which_is": "C in SiMe3(NHSiMe3), bonded to 3 H and Si", "atoms_like_it_with_itself": 4, "bond_lengths_ang": {"H": [1.09, 1.09, 1.09], "Si": [1.86]}, "height_over_the_clean_face's_outermost_heavy_atom_ang": 3.9, "doubt": "With a hole in every cell the work function is under 2 eV, so the species probably draws too many electrons. In one such test, putting the holes twice as far apart cut those by 30%, and the line by 0.11 eV.", "binding_energy_eV": {"r²SCAN": 284.97, "RPBE": 284.98, "PBEsol": 284.92}, "shifts": [{"from": "free SiMe3(NHSiMe3)'s C bonded to 3 H and Si", "eV": {"r²SCAN": -0.86, "RPBE": -0.92, "PBEsol": -0.87}, "initial-state_part_in_r²SCAN_eV": 0.67, "final-state_part_in_r²SCAN_eV": -1.53}], "in_r²SCAN": {"bader_charge_without_and_with_the_hole_e": [-0.67, -1.45], "species'_gain_of_bader_electrons_with_the_hole": 0.33, "range_of_the_like_atoms'_initial-state_shifts_from_this_one_eV": [-0.01, 0.14], "correction_for_the_hole's_images_already_included_eV": -0.1}}, {"line": "Ti 2p3/2", "atom": "Ti5", "which_is": "surface Ti bonded to H and 7 Si, and to C of the species", "atoms_like_it_with_itself": 1, "bond_lengths_ang": {"H": [2.2], "Si": "2.56 to 2.86", "species C": [2.59]}, "height_over_the_clean_face's_outermost_heavy_atom_ang": 0.0, "binding_energy_eV": {"r²SCAN": 453.92, "RPBE": 453.91, "PBEsol": 453.88}, "shifts": [{"from": "the substrate's own line", "eV": {"r²SCAN": 0.57, "RPBE": 0.52, "PBEsol": 0.52}, "initial-state_part_in_r²SCAN_eV": 0.96, "final-state_part_in_r²SCAN_eV": -0.39}], "in_r²SCAN": {"bader_charge_without_and_with_the_hole_e": [1.26, 0.85], "correction_for_the_hole's_images_already_included_eV": 0.0}}, {"line": "Ti 2p3/2", "atom": "Ti6", "which_is": "surface Ti bonded to 7 Si, and to C of the species", "atoms_like_it_with_itself": 1, "bond_lengths_ang": {"Si": "2.55 to 2.86", "species C": [2.55]}, "height_over_the_clean_face's_outermost_heavy_atom_ang": 0.0, "binding_energy_eV": {"r²SCAN": 453.92, "RPBE": 453.91, "PBEsol": 453.89}, "shifts": [{"from": "the substrate's own line", "eV": {"r²SCAN": 0.57, "RPBE": 0.52, "PBEsol": 0.53}, "initial-state_part_in_r²SCAN_eV": 0.94, "final-state_part_in_r²SCAN_eV": -0.37}], "in_r²SCAN": {"bader_charge_without_and_with_the_hole_e": [1.27, 0.88], "correction_for_the_hole's_images_already_included_eV": 0.0}}], "agreement_of_the_functionals": {"shifts_whose_sign_they_agree_on": 7, "shifts_whose_sign_they_disagree_on": 0, "their_mean_span": "0.09 eV, or 10% of the shifts' mean size"}, "clean_face's_top_atoms'_binding_energies_in_r²SCAN_eV": ["Si bonded to 2 Si and 4 Ti, 0.1 Å deep: 99.04", "Ti bonded to 8 Si, 0.1 Å deep: 453.74", "Ti bonded to 10 Si, 2.2 Å deep: 453.35", "Ti bonded to 10 Si, 2.1 Å deep: 453.68", "Si bonded to 2 Si and 5 Ti, 2.2 Å deep: 99.11"], "structure": {"about": "In Å, with z along the outward normal. The atoms with lines are numbered, and the rest of the species and the slab's nearest atoms follow.", "cell_ang": [[12.547, 0.0, 0.0], [-1.763, 12.492, 0.0], [0.0, 0.0, 23.0]], "atoms": ["Si1 0.00 0.00 0.00", "C2 -0.74 0.25 -1.72", "N3 1.66 -0.48 -0.11", "C4 4.54 -0.78 -0.40", "Ti5 3.58 1.85 -4.24", "Ti6 -1.14 0.29 -4.24", "Si 3.13 0.42 -0.20", "H 4.65 -1.40 0.49", "H 4.38 -1.44 -1.26", "H 5.48 -0.25 -0.56", "C 3.08 1.55 -1.72", "H 4.10 1.90 -1.95", "H 2.42 2.41 -1.59", "H 2.67 0.88 -2.50", "C 3.39 1.50 1.30", "H 3.38 0.91 2.21", "H 2.63 2.28 1.39", "H 4.36 2.00 1.23", "C -0.99 -1.34 0.83", "C -0.13 1.63 0.89", "H -0.04 0.91 -2.27", "H -1.73 0.72 -1.66", "H -0.82 -0.74 -2.18", "H -0.89 -2.28 0.28", "H -0.65 -1.51 1.85", "H -2.05 -1.09 0.85", "H -1.18 1.93 0.97", "H 0.39 2.43 0.36", "H 0.28 1.57 1.91", "H 1.77 -1.44 -0.42", "Si 0.83 -1.27 -4.68", "Si -1.47 1.52 -6.46", "Si 3.03 3.07 -6.43", "Si 3.95 0.47 -6.43", "Si 5.32 3.83 -4.32", "Si 4.12 -0.73 -4.37", "Si -1.79 2.86 -4.34", "Si -0.65 -1.04 -6.50", "Si -3.84 0.55 -4.31", "Si 6.21 1.15 -4.37", "Si -2.85 -1.82 -4.25", "Si 2.66 4.44 -4.32", "Si 0.78 2.41 -4.43", "Si 0.13 -3.25 -3.55", "Ti 5.74 2.52 -6.48", "Ti -3.24 -0.60 -6.49", "Ti 1.27 0.95 -6.41"]}, "run_times": ["the ground state of a slab in VASP, in PBEsol and then RPBE and then r²SCAN (124 atoms): 3,524 s on 16 vCPUs (AMD EPYC).", "a core hole of a slab in VASP, in PBEsol and then RPBE and then r²SCAN, 6 runs (124 atoms): 2,788 to 6,807 s each on 16 vCPUs (AMD EPYC)."]}